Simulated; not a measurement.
{"material": "amorphous SiO₂/largely crystalline HfO₂ with an oxide layer of 75% Ga and 25% Sm", "family": "dipole layers between amorphous silica and largely crystalline hafnia", "design": {"dopant": "Ga", "codopant": "Sm", "share": 25}, "added_cations_1e14_per_cm2": {"Ga": 5.44, "Sm": 1.81}, "method": "Learned potentials made this structure. NEP89 quenched the two films, and PET-MAD relaxed them, and then, with every mass set to 25 u, melted the middle of the stack at 5000 K, held it at 3200 K for 4.5 ps, cooled it to 1400 K in 9 ps and then to 100 K, and relaxed it. r²SCAN in our DFT code at 500 eV (PAW, Γ point, dipole correction) then relaxed it for up to 12 steps, towards 0.12 eV/Å. Atoms tagged 0 stayed where the potentials put them, and those tagged 2 moved as one body. The undoped stacks' and crystalline oxides' values were calculated beforehand in our DFT code, with the same PAW files. A threshold shift is the vacuum step of a blank, which is the same stack with a layer of HfO₂, less this stack's. The learned potential is poor for open 4f shells, so it melted Y in place of Sm, and only the DFT relaxation tells the two apart. There Sm is trivalent, with its 4f electrons held in the core, so their levels are left out of the gap.", "check_against_measurements": "This method missed its check: for six elements, differences between mean shifts were 0.32 V off, where 0.25 was allowed and predicting no change gives 0.44. That supports a large change's direction, and not its size. The other quantities are unchecked. No measured shift was compared for Ga. No measured shift was compared for Sm.", "limits": "There is no silicon channel, gate metal or fixed charge, and the layer was put at the interface by hand. The potentials have no explicit long-range electrostatics. PET-MAD's energies favour large dipoles more than r²SCAN's do, so it probably exaggerates differences between layers. The slab's free faces can set its gap. The melt's height is fixed by an assumed volume for each oxide, which the added thickness mostly repeats.", "note": "This is one small glass. Its step scatters from glass to glass by 0.6 to 1.2 V, depending on the layer, so only the mean of many is a prediction. A state's shares are as our DFT code divides it among the atoms, and another division would give other shares.", "caution": "Some of these results are doubtful; see the notes after them.", "zero_of_the_shifts": "The blank only adds HfO₂ to HfO₂, which should shift nothing, yet its vacuum step lies 0.26 ± 0.05 V from that of the stack with no layer, for an unknown cause. So the zero of these shifts is unsure by about that much, and those from the blank were mostly more negative than the measured ones. This layer's mean shift is negative from the blank and positive from the stack with no layer, so the calculation doesn't show which way it moves a threshold.", "threshold_shift_of_all_cells_V": {"mean": -0.118, "standard_error": 0.086, "cells": 127, "mean_from_the_stack_with_no_layer": 0.145}, "r2SCAN": {"vacuum_step_hafnia_less_silica_eV": -0.164, "slab_gap_eV": 3.739, "highest_filled_state_shares": {"O": 0.95, "Si": 0.0, "Hf": 0.05, "Ga": 0.0, "Sm": 0.0}, "lowest_empty_state_shares": {"O": 0.63, "Si": 0.13, "Hf": 0.03, "Ga": 0.15, "Sm": 0.07}, "threshold_shift_V": -2.222, "largest_force_left_eV_per_angstrom": 0.725, "dopants": {"Ga": {"effective_coordination_number": 3.9, "oxygen_bond_angstrom": 1.852, "share_of_its_oxygens_on_Si": 0.48, "share_of_its_oxygens_on_Hf": 0.52}, "Sm": {"effective_coordination_number": 5.11, "oxygen_bond_angstrom": 2.306, "share_of_its_oxygens_on_Si": 0.9, "share_of_its_oxygens_on_Hf": 0.3}}, "Si_O_Si_bridges": 38, "oxygens_on_one_Si": 20, "O_O_bonds": 0}, "structure_from_the_learned_potentials": {"cell_angstrom": [10.5, 10.5, 29.0], "elements": "O Si Si Si O O O Si O O O Si Si O Si O Si Si Si O Si O O Si O O O Si Si O O O O O Si O O Si O O Si O O O O Si O O Si O O O O Si O Si O O O Si Si O O Si O O O O O O O O Hf O O Hf O O O O Hf O O Hf Hf O Hf O O O Hf O Hf O O O O O Hf O Hf O O O Hf O O Hf O O Hf Hf O O Hf O O O O Hf Hf O O O O Hf O Hf O O Hf O O O Hf O O O Hf O Hf O O Hf Ga O O O O Ga Ga O O O Ga Sm O Ga Sm O O O O Ga", "tags": "11100011111001000110111001011001110001011000001100101011000001110010000121212211121221122211111221212111221211112122221122111122221211222222112111111111111111111111", "positions_angstrom": [[5.556, 1.543, 13.585], [4.107, 4.562, 11.557], [6.361, 7.398, 9.301], [1.159, 3.825, 6.106], [6.919, 7.622, 6.122], [6.469, 1.469, 6.343], [10.338, 4.099, 10.04], [10.169, 4.531, 11.607], [9.743, 1.309, 12.832], [7.578, 0.852, 11.293], [3.826, 9.964, 11.532], [8.874, 3.632, 6.432], [10.361, 4.846, 8.607], [1.83, 9.123, 13.332], [3.841, 4.795, 5.91], [1.033, 4.197, 7.693], [7.846, 0.888, 7.021], [6.993, 1.399, 9.886], [4.627, 9.924, 10.096], [4.77, 3.497, 5.511], [0.831, 8.677, 14.6], [9.894, 0.852, 10.203], [8.288, 7.681, 13.51], [8.081, 8.376, 7.006], [1.217, 0.791, 8.343], [8.586, 4.835, 11.858], [1.856, 8.238, 7.524], [6.071, 7.127, 16.676], [0.557, 10.464, 9.553], [8.982, 2.022, 6.725], [10.392, 9.069, 8.975], [9.959, 3.521, 17.41], [5.5, 8.529, 10.09], [9.882, 9.482, 14.573], [2.26, 1.358, 7.24], [3.602, 4.779, 7.509], [3.718, 9.927, 8.733], [9.119, 0.583, 11.592], [2.317, 4.683, 5.318], [7.258, 2.978, 9.915], [6.613, 1.07, 14.736], [7.567, 8.204, 8.565], [1.594, 2.268, 6.091], [10.159, 4.002, 5.48], [4.715, 6.122, 5.588], [6.066, 3.047, 6.394], [5.658, 4.604, 11.956], [5.478, 0.793, 9.925], [0.318, 7.854, 7.999], [0.245, 6.421, 8.773], [1.436, 10.057, 10.851], [8.157, 9.908, 6.464], [2.266, 1.157, 12.959], [4.162, 3.597, 8.451], [0.217, 6.07, 11.724], [8.566, 9.292, 13.661], [7.372, 3.883, 5.87], [3.384, 2.216, 8.052], [7.768, 0.681, 8.606], [3.17, 9.232, 7.357], [5.41, 7.195, 6.598], [4.02, 3.923, 10.017], [7.131, 6.365, 10.296], [2.344, 10.187, 12.197], [5.585, 6.609, 8.113], [2.811, 0.039, 6.464], [3.303, 5.933, 11.708], [9.612, 7.793, 6.878], [8.996, 4.578, 7.754], [4.389, 8.449, 6.666], [5.712, 3.369, 7.966], [5.622, 8.653, 16.61], [4.317, 0.021, 23.254], [0.39, 7.138, 14.253], [5.79, 0.022, 21.869], [3.059, 10.434, 19.51], [3.025, 8.778, 23.626], [8.31, 7.02, 21.674], [9.645, 8.4, 19.18], [7.188, 8.782, 20.075], [0.696, 1.707, 17.455], [8.313, 3.521, 21.676], [9.101, 4.632, 15.018], [4.317, 3.521, 23.256], [6.902, 5.274, 22.16], [4.284, 8.587, 19.264], [0.52, 5.272, 18.047], [5.785, 7.022, 21.867], [0.218, 1.771, 23.677], [0.218, 8.772, 23.679], [4.447, 1.736, 17.135], [9.564, 5.312, 19.399], [8.471, 3.335, 19.487], [7.039, 5.122, 19.99], [1.675, 5.216, 19.963], [3.064, 0.022, 21.668], [5.465, 8.77, 23.682], [1.878, 8.857, 20.045], [9.569, 3.521, 23.257], [5.73, 0.757, 16.071], [1.651, 5.276, 22.155], [2.133, 1.765, 20.055], [7.117, 6.622, 15.593], [0.476, 1.84, 15.506], [1.655, 1.773, 22.153], [0.533, 7.024, 21.864], [4.182, 5.398, 19.554], [6.905, 1.771, 22.162], [4.703, 2.975, 18.904], [7.386, 1.788, 20.08], [6.087, 9.382, 18.401], [8.305, 6.964, 19.569], [5.789, 3.522, 21.87], [6.914, 7.089, 18.134], [1.654, 8.774, 22.152], [0.538, 0.023, 21.863], [0.216, 5.273, 23.679], [5.463, 5.273, 23.682], [1.64, 7.032, 18.115], [2.987, 3.617, 19.633], [9.567, 7.022, 23.256], [8.315, 0.015, 21.676], [4.892, 3.69, 16.608], [7.736, 10.41, 18.01], [2.612, 0.888, 17.691], [8.953, 10.489, 19.461], [3.062, 3.524, 21.672], [9.572, 0.019, 23.256], [8.276, 5.274, 23.63], [8.278, 1.774, 23.631], [9.052, 6.496, 15.193], [3.022, 5.278, 23.626], [4.888, 0.448, 18.753], [0.527, 3.724, 12.731], [6.903, 8.772, 22.16], [3.058, 7.031, 21.67], [0.537, 3.524, 21.864], [3.026, 1.774, 23.625], [4.314, 7.023, 23.255], [5.466, 1.771, 23.682], [3.027, 7.095, 19.552], [9.872, 1.846, 19.27], [8.276, 8.771, 23.632], [5.672, 4.727, 18.307], [0.608, 2.061, 13.724], [7.409, 3.723, 17.737], [3.38, 3.647, 12.733], [9.876, 6.746, 17.006], [7.352, 10.199, 14.128], [3.172, 4.068, 16.075], [8.471, 3.38, 16.191], [7.777, 2.098, 15.145], [9.054, 9.464, 12.037], [4.876, 6.121, 17.04], [3.864, 2.14, 13.66], [8.893, 7.186, 11.485], [3.253, 2.285, 15.392], [0.411, 8.468, 17.661], [1.869, 5.61, 13.285], [0.086, 10.344, 17.997], [2.044, 3.674, 17.765], [2.102, 5.228, 15.364], [1.375, 8.852, 16.076], [7.055, 4.447, 10.906]]}, "structure_after_r2SCAN": {"cell_angstrom": [10.5, 10.5, 29.0], "elements": "O Si Si Si O O O Si O O O Si Si O Si O Si Si Si O Si O O Si O O O Si Si O O O O O Si O O Si O O Si O O O O Si O O Si O O O O Si O Si O O O Si Si O O Si O O O O O O O O Hf O O Hf O O O O Hf O O Hf Hf O Hf O O O Hf O Hf O O O O O Hf O Hf O O O Hf O O Hf O O Hf Hf O O Hf O O O O Hf Hf O O O O Hf O Hf O O Hf O O O Hf O O O Hf O Hf O O Hf Ga O O O O Ga Ga O O O Ga Sm O Ga Sm O O O O Ga", "tags": "11100011111001000110111001011001110001011000001100101011000001110010000121212211121221122211111221212111221211112122221122111122221211222222112111111111111111111111", "positions_angstrom": [[5.748, 1.602, 13.286], [4.179, 4.633, 11.513], [6.37, 7.378, 9.294], [1.159, 3.825, 6.106], [6.919, 7.622, 6.122], [6.469, 1.469, 6.343], [10.362, 4.091, 10.019], [10.241, 4.54, 11.584], [9.881, 1.398, 12.708], [7.647, 0.813, 11.263], [3.898, 9.931, 11.492], [8.874, 3.632, 6.432], [10.361, 4.846, 8.607], [1.939, 9.122, 13.247], [3.841, 4.795, 5.91], [1.033, 4.197, 7.693], [7.846, 0.888, 7.021], [7.021, 1.395, 9.894], [4.671, 9.915, 10.061], [4.77, 3.497, 5.511], [0.984, 8.75, 14.57], [9.926, 0.89, 10.128], [8.465, 7.751, 13.482], [8.081, 8.376, 7.006], [1.217, 0.791, 8.343], [8.662, 4.841, 11.825], [1.856, 8.238, 7.524], [6.289, 7.144, 16.396], [0.574, 10.462, 9.539], [8.982, 2.022, 6.725], [10.392, 9.069, 8.975], [10.364, 3.534, 17.143], [5.535, 8.525, 10.067], [10.077, 9.605, 14.518], [2.26, 1.358, 7.24], [3.602, 4.779, 7.509], [3.718, 9.927, 8.733], [9.204, 0.623, 11.54], [2.317, 4.683, 5.318], [7.278, 2.97, 9.919], [6.896, 1.204, 14.384], [7.567, 8.204, 8.565], [1.594, 2.268, 6.091], [10.159, 4.002, 5.48], [4.715, 6.122, 5.588], [6.066, 3.047, 6.394], [5.716, 4.618, 11.941], [5.507, 0.792, 9.91], [0.318, 7.854, 7.999], [0.245, 6.421, 8.773], [1.488, 10.058, 10.801], [8.157, 9.908, 6.464], [2.409, 1.18, 12.816], [4.162, 3.597, 8.451], [0.29, 6.083, 11.672], [8.796, 9.344, 13.588], [7.372, 3.883, 5.87], [3.384, 2.216, 8.052], [7.768, 0.681, 8.606], [3.17, 9.232, 7.357], [5.41, 7.195, 6.598], [4.047, 3.951, 10.003], [7.145, 6.333, 10.257], [2.427, 10.185, 12.123], [5.585, 6.609, 8.113], [2.811, 0.039, 6.464], [3.419, 6.022, 11.643], [9.612, 7.793, 6.878], [8.996, 4.578, 7.754], [4.389, 8.449, 6.666], [5.712, 3.369, 7.966], [6.14, 8.695, 16.226], [4.902, -0.02, 22.765], [0.488, 7.224, 14.272], [6.374, -0.019, 21.38], [3.627, 10.411, 19.056], [3.609, 8.737, 23.137], [8.894, 6.979, 21.185], [10.197, 8.448, 18.918], [7.725, 8.77, 19.558], [1.228, 1.772, 17.266], [8.898, 3.48, 21.186], [9.522, 4.685, 14.709], [4.902, 3.48, 22.767], [7.486, 5.233, 21.671], [4.876, 8.645, 18.845], [1.029, 5.263, 17.644], [6.369, 6.981, 21.377], [0.803, 1.73, 23.188], [0.802, 8.731, 23.19], [4.885, 1.852, 16.799], [10.17, 5.255, 19.149], [9.028, 3.382, 19.019], [7.624, 5.081, 19.518], [2.301, 5.212, 19.477], [3.649, -0.019, 21.179], [6.05, 8.729, 23.193], [2.433, 8.785, 19.462], [10.154, 3.48, 22.768], [6.16, 0.848, 15.783], [2.236, 5.234, 21.666], [2.708, 1.754, 19.573], [7.162, 6.322, 15.339], [0.678, 1.898, 15.332], [2.239, 1.732, 21.664], [1.118, 6.983, 21.375], [4.826, 5.337, 19.29], [7.489, 1.73, 21.673], [5.309, 3.02, 18.483], [7.997, 1.711, 19.585], [6.66, 9.534, 17.978], [8.908, 6.91, 19.004], [6.374, 3.481, 21.38], [7.249, 6.915, 17.758], [2.238, 8.733, 21.663], [1.123, -0.018, 21.374], [0.8, 5.232, 23.19], [6.047, 5.232, 23.193], [2.135, 6.984, 17.683], [3.583, 3.62, 19.227], [10.152, 6.981, 22.767], [8.9, -0.026, 21.187], [5.238, 3.885, 16.212], [8.376, 10.402, 17.521], [3.156, 0.836, 17.259], [9.467, 10.582, 19.106], [3.647, 3.483, 21.183], [10.157, -0.022, 22.766], [8.86, 5.233, 23.141], [8.863, 1.733, 23.142], [9.174, 6.465, 15.134], [3.607, 5.236, 23.136], [5.431, 0.539, 18.374], [0.693, 3.739, 12.609], [7.487, 8.731, 21.67], [3.642, 6.99, 21.181], [1.121, 3.483, 21.375], [3.61, 1.733, 23.136], [4.899, 6.982, 22.766], [6.05, 1.73, 23.193], [3.732, 7.029, 18.958], [10.474, 1.926, 18.99], [8.86, 8.73, 23.143], [6.217, 4.814, 17.9], [0.798, 2.088, 13.564], [7.854, 3.682, 17.301], [3.45, 3.715, 12.674], [9.934, 6.558, 16.962], [7.573, 10.296, 13.862], [3.486, 4.132, 15.796], [8.974, 3.314, 15.81], [8.036, 2.296, 14.647], [9.278, 9.508, 11.965], [4.978, 6.364, 16.937], [4.052, 2.153, 13.42], [8.98, 7.261, 11.335], [3.548, 2.357, 15.155], [1.17, 8.638, 17.761], [1.944, 5.715, 13.279], [0.746, 10.448, 17.924], [2.52, 3.56, 17.441], [2.136, 5.218, 15.451], [1.695, 8.929, 15.954], [7.12, 4.441, 10.917]]}, "notes_on_the_results": {"known_limit": "Where our DFT code holds a lanthanide's 4f shell in the core, it uses pslibrary's PAW files with an added f projector. That projector was set by agreement with VASP, so a repeat in VASP isn't wholly independent. "}, "run_times": ["melt and quench of 2 cells with the learned potential PET-MAD, 64 runs (164 atoms): 2,119 to 5,181 s each on 4 vCPUs (AMD EPYC, Intel Xeon).", "r²SCAN relaxation in our DFT code, 128 runs (164 atoms): 123 to 855 s each on 16 vCPUs (AMD EPYC, Intel Xeon).", "HSE06 single point in our DFT code, 4 runs (164 atoms): 440 to 937 s each on 16 vCPUs (AMD EPYC, Intel Xeon)."]}